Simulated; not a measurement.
{"material": "amorphous Si₅₃B₂₅Sr₂₂ oxynitride with 42% N", "nominal_atomic_percent": {"B": 10.56, "N": 24.26, "O": 33.5, "Si": 22.38, "Sr": 9.29}, "how_its_cells_were_made": "The learned potential PET-MAD-S 1.6 cooled 6 melts of about 102 atoms (starting temperature 3900 to 4400 K) at 110 to 120 K/ps, with its pressure corrected to DFT's, to 45% of their starting temperature, and then to 300 K in a few ps. VASP, in r²SCAN+rVV10 without spin, then relaxed each glass's atoms and volume at 0 K. Springs kept the hot anions from pairing. So fast a quench leaves more disorder than a real glass has, and the composition may really crystallise or unmix.", "caution": "Some of these results are doubtful; see the notes after them.", "cell": "Number 4 of 6. One cell's values scatter about the glass's.", "atoms_in_the_cell": {"B": 11, "N": 25, "O": 35, "Si": 23, "Sr": 10}, "structure": {"method": "A learned potential's quench, last relaxed in r²SCAN+rVV10 by our DFT code.", "cubic_cell_side_angstrom": 10.905, "positions_angstrom": {"B": [[4.52, 1.55, 4.1], [8.82, 6.13, 0.18], [0.91, 2.76, 4.82], [9.66, 0.36, 3.52], [1.51, 10.12, 9.8], [1.74, 9.31, 7.64], [4.94, 0.89, 10.42], [0.97, 1.68, 9.76], [1.89, 2.17, 1.71], [10.18, 6.37, 2.27], [10.31, 9.21, 2.18]], "N": [[2.55, 6.45, 0.76], [6.02, 5.01, 5.36], [10.36, 10.0, 3.44], [9.73, 1.24, 2.33], [1.44, 0.93, 1.66], [2.2, 10.24, 6.72], [10.22, 9.93, 0.9], [0.73, 7.02, 9.65], [2.1, 9.29, 10.8], [4.69, 1.88, 9.57], [8.68, 8.35, 5.06], [8.14, 2.78, 9.28], [8.3, 10.85, 9.57], [6.29, 4.38, 0.14], [5.2, 10.8, 0.33], [4.81, 6.9, 7.15], [10.39, 3.21, 4.63], [0.64, 9.58, 8.66], [10.22, 7.82, 2.66], [10.52, 1.47, 10.47], [3.87, 0.44, 4.75], [8.93, 0.75, 4.7], [0.47, 5.34, 2.81], [2.17, 3.47, 1.61], [5.28, 6.5, 1.6]], "O": [[7.95, 3.09, 5.93], [6.14, 0.52, 7.67], [10.27, 5.7, 5.33], [3.38, 5.37, 3.04], [7.68, 6.7, 0.63], [1.36, 2.92, 9.45], [5.88, 7.79, 4.87], [6.17, 9.01, 8.75], [10.0, 6.24, 0.85], [2.86, 5.47, 8.65], [4.4, 1.95, 2.85], [9.81, 7.84, 7.57], [2.19, 7.96, 7.59], [1.9, 3.59, 4.31], [7.59, 9.54, 0.88], [1.34, 1.67, 5.56], [7.29, 7.12, 7.18], [9.24, 8.35, 9.95], [1.78, 0.57, 9.68], [7.99, 9.72, 7.16], [7.98, 2.96, 3.38], [6.1, 10.12, 2.82], [9.94, 1.61, 7.87], [0.66, 5.89, 7.32], [5.8, 6.67, 9.7], [7.18, 1.3, 1.45], [3.36, 8.07, 2.88], [0.47, 8.06, 5.28], [3.62, 1.72, 7.09], [2.19, 6.15, 5.31], [5.61, 2.31, 4.9], [8.71, 3.4, 0.94], [5.68, 3.16, 7.36], [9.05, 5.63, 3.06], [8.78, 5.21, 10.04]], "Si": [[5.94, 6.59, 5.94], [6.17, 6.06, 0.28], [1.98, 4.55, 2.92], [10.21, 4.85, 3.94], [8.85, 9.71, 10.78], [10.12, 8.47, 4.26], [0.72, 6.49, 5.77], [2.8, 0.73, 6.02], [8.4, 2.2, 1.98], [5.84, 7.46, 8.32], [5.03, 1.76, 7.96], [7.77, 3.83, 10.48], [9.18, 1.49, 9.3], [8.83, 2.41, 4.7], [6.49, 10.71, 1.39], [1.83, 7.67, 10.86], [3.66, 6.74, 2.04], [8.48, 8.2, 6.68], [6.32, 3.44, 5.87], [10.77, 0.67, 1.08], [1.76, 6.55, 8.35], [7.11, 10.31, 8.43], [10.55, 8.21, 8.99]], "Sr": [[0.19, 4.24, 0.19], [9.63, 4.03, 7.61], [3.38, 8.34, 5.27], [10.56, 10.81, 6.48], [3.43, 10.35, 2.09], [6.59, 10.51, 5.1], [5.63, 4.06, 2.76], [3.48, 4.55, 6.49], [7.18, 7.77, 2.85], [3.65, 4.06, 10.39]]}}, "density": {"method": "The volume that VASP's r²SCAN+rVV10 gave after the learned potential's quench.", "known_error": "It was 4% from the measured density (root mean square) in 45 oxide glasses and dense films.", "g_per_cm3": 3.27}, "thermal_conductivity": {"method": "Calculated by the harmonic theory of Allen and Feldman, in r²SCAN+rVV10 without spin, by our plane-wave PAW DFT code. That relaxed the cell's atoms again at its volume, to 0.003 eV/Å, and found its force constants by perturbation theory, at 500 eV and Γ. They were interpolated to 4×4×4 wavevectors, with the long-ranged forces of the Born charges. A mode's diffusivity sums its couplings to the others by the heat flux, and we gave that sum's delta function a Gaussian's standard deviation of 1.5 meV, which is four spacings of the lower half of the modes. The modes have Bose–Einstein statistics, and the structure is frozen at every temperature. Anharmonicity, the long free paths of sound waves, any electrons' heat and a film's interfaces are left out.", "known_error": "It usually reads low, and it failed its check on films. For about 55 bulk oxide glasses at room temperature, it gave a median 0.8 of the measured value, and 0.65 to 1.1 for eight in ten. About a quarter of those were measured as diffusivities, which we multiplied by our own heat capacities. For 19 oxide and nitride films the median was 0.8 too, but that range was 0.5 to 1.6, and it predicted the changes between one laboratory's films no better than assuming none. In–Zn and In–Ga–Zn oxides read 0.45 to 0.75, and no oxide of Hf or Zr could be checked. Other temperatures are nearly unchecked, and the cold values can be much lower still, as Si₃N₄'s was at 100 K.", "at_300_k_w_per_m_k": 0.731, "along_x_y_and_z_at_300_k_w_per_m_k": [0.63, 0.815, 0.747], "by_temperature_w_per_m_k": {"100 K": 0.354, "150 K": 0.497, "200 K": 0.598, "250 K": 0.673, "300 K": 0.731, "400 K": 0.81, "500 K": 0.86, "600 K": 0.893}}, "dielectric_response": {"method": "Perturbation theory in r²SCAN+rVV10 by our DFT code, on a shifted 2×2×2 mesh, with the ions' part from the harmonic modes at Γ. One soft mode can dominate that part in a cell.", "known_error": "These weren't themselves checked against measurements. In 356 oxide cells both constants were a median 2% above those of a method in VASP, whose static constant erred by about 25% against measured oxides. That one was 1.6 to 1.8 times too high for five of nine films with much La or Zr, and only 0.4 to 0.6 of the four highest measured constants, those of Nb₂O₅, SrTa₂O₆, LaLuO₃ and a bismuth borate.", "electronic_dielectric_constant": 3.16, "static_dielectric_constant": 8.19, "mean_born_charges_e": {"B": 2.03, "N": -2.14, "O": -1.89, "Si": 3.15, "Sr": 2.5}}, "notes_on_the_results": {"caution": ["In this cell, as last relaxed in r²SCAN+rVV10 by our DFT code, boron has only two neighbours within 2 Å at 2 of 11 sites. The learned potential's fast quench often leaves such atoms, which a real glass needn't have. In r²SCAN+rVV10, cells with them typically have a harmonic mode at 1,800 to 2,100 cm⁻¹, which cells without them lack."]}, "run_times": ["r²SCAN+rVV10 relaxation, perturbation theory with a field and Allen–Feldman sums in our DFT code (104 atoms): 471 s on 16 vCPUs (AMD EPYC)."]}